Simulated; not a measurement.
{"formula": "HfCo6Ga5", "space_group": "Cmmm", "property": "electric field gradients and quadrupole couplings", "method": {"name": "r²SCAN", "program": "dft", "known_error": "In our tests on 74 crystals, none a known magnet or with a U, 83 quadrupole couplings lay typically 10% from the measured ones, but small ones can be far off, and in four salts with nearly degenerate d orbitals Fe's Mössbauer splittings were mostly 1.6 to 3 times too large."}, "notes": ["The gradients are for atoms at rest. Vzz is the tensor's principal value of largest size. A coupling is the size of eQVzz/h, for the isotope's tabulated quadrupole moment Q (Stone, IAEA, INDC(NDS)-0833, 2021). A site's number counts its element's sites in the structure's order.", "Spin–orbit coupling is left out, which can move the gradients at and beside Hf. In our tests it moved some heavy elements' by next to nothing, and Bi's in Bi₂Se₃ by over half.", "The gradients are those of the magnetic state, whose order, uneven filling of the orbitals or slight distortion can give a site a gradient or an asymmetry that the structure's symmetry forbids. Where it makes a site's atoms differ, the largest is given. An NQR line leaves out the hyperfine field of that order, which would split it.", "The remaining notes are on the crystal's structure and ground state.", "r²SCAN puts the magnetic metals Cr, Fe and Co too low in energy beside many of their compounds, so one that has been made can seem unstable, most of all where that element is among its competing phases.", "r²SCAN can give a metal moments that are too large, or that the real one lacks, and can choose the wrong order."], "caution": "Some of these results are doubtful; see the notes after them.", "structure": {"cell": {"a": 4.155, "b": 12.476, "c": 5.714}, "sites": [["Hf", "2a", 0, 0, 0], ["Co", "4l", 0, 0.5, 0.2647], ["Co", "8n", 0, 0.1707, 0.2562], ["Ga", "2d", 0, 0, 0.5], ["Ga", "4i", 0, 0.3345, 0], ["Ga", "4j", 0, 0.3344, 0.5]], "relaxed_in": "r²SCAN", "starting_structure": "a calculated one from the Alexandria database"}, "values": {"sites": {"Hf": {"Vzz_1e21_V_per_m2": 1.52, "asymmetry": 0.13, "isotope": "177Hf", "quadrupole_coupling_size_MHz": 124, "highest_NQR_line_MHz": 26.5}, "Co1": {"Vzz_1e21_V_per_m2": -2.12, "asymmetry": 0.76, "isotope": "59Co", "quadrupole_coupling_size_MHz": 21.6, "highest_NQR_line_MHz": 4.33}, "Co2": {"Vzz_1e21_V_per_m2": 1.26, "asymmetry": 0.61, "isotope": "59Co", "quadrupole_coupling_size_MHz": 12.8, "highest_NQR_line_MHz": 2.63}, "Ga1": {"Vzz_1e21_V_per_m2": -5.19, "asymmetry": 0.49, "Vzz_axis": "along c", "isotope": "69Ga", "quadrupole_coupling_size_MHz": 21.4, "highest_NQR_line_MHz": 11.1}, "Ga2": {"Vzz_1e21_V_per_m2": 2.96, "asymmetry": 0.21, "Vzz_axis": "along c", "isotope": "69Ga", "quadrupole_coupling_size_MHz": 12.3, "highest_NQR_line_MHz": 6.17}, "Ga3": {"Vzz_1e21_V_per_m2": -1.31, "asymmetry": 0.72, "Vzz_axis": "along b", "isotope": "69Ga", "quadrupole_coupling_size_MHz": 5.41, "highest_NQR_line_MHz": 2.93}}}, "ground_state": {"method": "r²SCAN", "program": "dft", "energy_above_hull_meV_per_atom": 22, "magnetic_order": "antiferromagnetic"}, "notes_on_the_results": {"notes": ["By Löwdin's projections, Ga1's p orbital along the axis of Vzz holds 0.96 electrons, and the two across it 0.80 each on average; Ga2's p orbital along the axis of Vzz holds 0.78 electrons, and the two across it 0.87 each on average; Ga3's p orbital along the axis of Vzz holds 0.84 electrons, and the two across it 0.81 each on average. These counts move charge from anions to cations, so they compare only between sites with like neighbours, and to about 0.03 electron. In our tests an imbalance of under 0.2 electron followed the gradient poorly.", "At Hf, Co1 and Co2, a coarser mesh of k-points may change the gradient by up to a quarter, or by 0.04 × 10²¹ V/m² where it is small."]}, "run_times": {"this_property": ["r²SCAN single point with electric field gradients, 2 runs (12 atoms, spin-polarised): 95 s (576 k-points) and 2.5 min (1,200 k-points) on 16 vCPUs (AMD EPYC).", "r²SCAN single point (12 atoms, 576 k-points, spin-polarised): 2.9 min on 16 vCPUs (AMD EPYC).", "Together these used 1.9 vCPU-hours."]}}